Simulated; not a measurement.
{"formula": "ZrV2", "space_group": "Fd-3m", "property": "phonon-limited electrical resistivity", "method": {"name": "An attempt at harmonic phonons and their coupling to the electrons by linear response in r²SCAN, without spin–orbit coupling", "program": "dft", "known_error": "In our tests, several metals that have been made had an imaginary phonon in PBEsol, and of the 48 that didn't, three had one in r²SCAN."}, "notes": ["The run wasn't on the structure given, but on the one to which it relaxes again in r²SCAN without moments.", "The remaining notes are on the crystal's structure and ground state.", "A real form can lie above another if it is made at high pressure or temperature. DFT can also misrank two forms, as r²SCAN puts rutile above anatase, and hcp Co above bcc.", "r²SCAN can give a metal moments that are too large, or that the real one lacks, and can choose the wrong order."], "caution": "The crystal's structure or ground state is in some doubt; see the notes after the results.", "structure": {"origin_choice": 2, "cell": {"a": 7.42}, "sites": [["Zr", "8a", 0.125, 0.125, 0.125], ["V", "16d", 0.5, 0.5, 0.5]], "relaxed_in": "r²SCAN", "starting_structure": "a measured one from the Crystallography Open Database"}, "values": {"resistivity_300K_microohm_cm": null}, "ground_state": {"method": "r²SCAN", "program": "dft", "energy_above_hull_meV_per_atom": 63, "magnetic_order": "antiferromagnetic", "kind_of_order_is_decided_in_this_method": false}, "notes_on_the_results": {"notes": ["No value is given. The ground state has moments, which a run in PBEsol didn't keep, and this calculation is of the crystal without them.", "In r²SCAN it has an imaginary harmonic phonon, of 6.1i meV at q = (0.5, 0.5, 0) in the reciprocal axes of the cell that is given. The crystal may distort, or be held by its atoms' own motion, or the functional may be wrong. In that phonon, V has 89% of the atoms' mean square displacement and Zr 11%. Of the mean square motion between V and its nearest neighbours (V), 32% is along the bonds and the rest across them.", "The remaining notes are on the crystal's structure and ground state.", "Another structure of this formula, one from the Materials Project in space group P6_3/mmc, lies 15 meV per atom below the crystal.", "The magnetic order is undecided, since the lowest states are too close to rank with confidence.", "In its magnetic order, a distortion strains the crystal by up to 0.3%, which is averaged out in the structure that is given."]}, "run_times": {"this_property": ["r²SCAN single point, 2 runs (6 atoms): 5 s (5×5×5 k-mesh) and 6 s (1,024 k-points) on 4 vCPUs (Intel Xeon).", "r²SCAN relaxation (6 atoms, 7×7×7 k-mesh, 6 steps): 9 s on 4 vCPUs (Intel Xeon).", "r²SCAN DFPT electron–phonon coupling with its ground state, Boltzmann resistivity and Eliashberg equations, stopped early after an imaginary phonon (6 atoms, 432 k-points, 16-point q-mesh): 64 s on 16 vCPUs (Intel Xeon).", "Together these used 18 vCPU-minutes."]}}